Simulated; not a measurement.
{"formula": "La3Fe4CmO12", "space_group": "Pm", "property": "magnetic ground state among collinear orders", "method": {"name": "r²SCAN+U (U = 2.5 eV on Fe)", "program": "dft", "known_error": "On oxides and halides with a U in our tests, it told rightly whether a magnet has a net moment or is an antiferromagnet in 158 of 184, missed measured ordered moments by 0.3 μB on average, and gave an order to 10 of 11 that really have none."}, "notes": ["The moments are spins alone, and a site's is that within a sphere whose radius is about 0.4 of its atom's shortest bond.", "A label such as Fe1 counts that element's sites, in the structure's order.", "The values with spin–orbit coupling rest on a further run, with no atom moved and the spins started along c. All the others leave it out.", "Nearly all the compounds of Cm from which the hull is built are copies of like elements' compounds, so a missing competing phase is likelier than usual.", "In our tests on oxides, the gap in r²SCAN with a U missed measured ones by 0.5 eV on average, and was about as often too wide as too narrow.", "With spin–orbit coupling a gap in r²SCAN+U is usually too narrow, so it needn't be nearer the real one than the gap without."], "caution": "Some of these results are doubtful; see the notes after them.", "structure": {"cell": {"a": 5.525, "b": 7.847, "c": 5.599, "beta": 90.15}, "sites": [["La", "1a", 0, 0, 0], ["La", "1a", 0.4838, 0, 0.4963], ["La", "1b", 0.5005, 0.5, 0.5723], ["Fe", "2c", 0.4914, 0.252, 0.0339], ["Fe", "2c", 0.9937, 0.2514, 0.5367], ["Cm", "1b", 0.9804, 0.5, 0.0827], ["O", "1a", 0.5691, 0, 0.0494], ["O", "1a", 0.915, 0, 0.554], ["O", "1b", 0.0704, 0.5, 0.5075], ["O", "1b", 0.4001, 0.5, 0.0167], ["O", "2c", 0.2064, 0.2087, 0.2474], ["O", "2c", 0.283, 0.2091, 0.7444], ["O", "2c", 0.7088, 0.2936, 0.3189], ["O", "2c", 0.7841, 0.2977, 0.8262]], "relaxed_in": "r²SCAN+U (U = 2.5 eV on Fe)", "starting_structure": "a guess, made by putting other elements into another crystal's structure, with its cell estimated from like compounds, by learned potentials and a fit to DFT's volumes"}, "values": {"magnetic_order": "ferrimagnetic", "kind_of_order_is_decided_in_this_method": false, "net_moment_μB_per_formula_unit": 7.0, "magnetisation_T": 0.34, "site_moments_μB": {"Fe1": [3.93, -3.93], "Fe2": [3.92, -3.92], "Cm": 6.41}, "with_spin_orbit": {"sizes_of_spin_moments_μB": {"Fe": 3.92, "Cm": 6.23}, "net_spin_moment_μB_per_formula_unit": 6.83}, "without_it_on_the_same_k_points": {"sizes_of_spin_moments_μB": {"Fe": 3.92, "Cm": 6.41}, "net_spin_moment_μB_per_formula_unit": 7.0}, "list_of_orders": [{"order": "the ground state's order (spins opposed in half of the Cm–Fe2 pairs at 3.21 Å, half of the Cm–Fe1 pairs at 3.35 Å, all of the Fe1–Fe1 pairs at 3.91 Å, all of the Fe2–Fe2 pairs at 3.91 Å, all of the Fe1–Fe2 pairs at 3.92 Å, all at 3.96 Å and all of the Fe2–Fe2 pairs at 3.96 Å)", "energy_meV_per_magnetic_atom": -188}, {"order": "spins opposed in all of the Cm–Fe2 pairs at 3.21 Å, none of the Cm–Fe1 pairs at 3.35 Å, none of the Fe1–Fe1 pairs at 3.91 Å, none of the Fe2–Fe2 pairs at 3.91 Å, all of the Fe1–Fe2 pairs at 3.92 Å, all at 3.96 Å and all of the Fe2–Fe2 pairs at 3.96 Å", "energy_meV_per_magnetic_atom": -163}, {"order": "spins opposed in half of the Cm–Fe2 pairs at 3.21 Å, half of the Cm–Fe1 pairs at 3.35 Å, all of the Fe1–Fe1 pairs at 3.91 Å, all of the Fe2–Fe2 pairs at 3.91 Å, all of the Fe1–Fe2 pairs at 3.92 Å, all at 3.96 Å and none of the Fe2–Fe2 pairs at 3.96 Å", "energy_meV_per_magnetic_atom": -162}, {"order": "Cm opposed to Fe (spins opposed in all of the Cm–Fe2 pairs at 3.21 Å, all of the Cm–Fe1 pairs at 3.35 Å, none of the Fe1–Fe1 pairs at 3.91 Å, none of the Fe2–Fe2 pairs at 3.91 Å, none of the Fe1–Fe2 pairs at 3.92 Å, none at 3.96 Å and none of the Fe2–Fe2 pairs at 3.96 Å)", "energy_meV_per_magnetic_atom": -14.7}, {"order": "parallel spins", "energy_meV_per_magnetic_atom": 0}]}, "ground_state": {"method": "r²SCAN+U", "program": "dft", "energy_above_hull_meV_per_atom": 3}, "notes_on_the_results": {"notes": ["By their coarse meshes of k-points, the list's energies can be several meV off.", "The magnetic order is undecided, since most of the net moment is that of Cm spins, alone or in chains or layers, on which the other spins' couplings largely cancel, and no order was obtained that differs only in that these alternate. The values are for the one that ends lowest. Spins are opposed in half of the Cm–Fe2 pairs at 3.20 Å and in half of the Cm–Fe1 pairs at 3.34 Å. The pairs that O bridges at over 140° are Fe–O–Fe at 3.90 Å (150 to 154°) and 3.94 Å (152 to 156°), all opposed.", "This is the lowest state found from 39 collinear starts. The list's distances and energies, per Fe or Cm atom, are from rougher runs with fewer k-points, on the structure relaxed from parallel spins. With the two compared states relaxed and with the full k-points, this state lies 193 meV per Fe or Cm atom below parallel spins. The list leaves out further states, from −160 up."]}}